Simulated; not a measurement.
{"formula": "TaMo3", "space_group": "Cmmm", "property": "optical response and colour of a metal", "method": {"name": "r²SCAN", "program": "dft", "known_error": "In our tests on 21 metals, its reflectance near 633 nm missed the measured one by 4 percentage points in the median, but by 19 to 28 in copper, TiN and AuAl₂, and in an earlier test by 38 in VN."}, "notes": ["The spectrum is that of independent particles, without local fields or spin–orbit coupling. The free electrons' damping isn't calculated, but taken as 0.1 eV. The transitions between bands are smeared by 0.1 eV, and their lifetimes, which would smooth peaks and dips, are left out.", "A reflectance is a flat surface's at normal incidence, and the colour is that of its mirror reflection in daylight. They and ε are means over polarisations. The film is free-standing and has that mean ε, and the sunlight is AM1.5G. The sphere is far smaller than the wavelength, and a value for a range is a mean over photon energy.", "The lowest plasmon is taken as the first energy at which ε₁ rises through zero with an ε₂ under 2, or under 5 if that zero is sharp. The strongest peak of energy loss can lie far higher. Over 8 eV ε₁ often grazes zero, so the plasmon can be many eV wide, and another zero could have counted. Its energy hasn't been tested against measurement."], "structure": {"cell": {"a": 6.369, "b": 12.732, "c": 3.184}, "sites": [["Ta", "4i", 0, 0.125, 0], ["Mo", "4f", 0.25, 0.25, 0.5], ["Mo", "4h", 0.2565, 0, 0.5], ["Mo", "4i", 0, 0.375, 0]], "relaxed_in": "r²SCAN", "starting_structure": "a calculated one from the Alexandria database"}, "values": {"unscreened_plasma_energy_of_free_electrons_eV": 7.35, "least_unscreened_plasma_energy_over_polarisations_eV": 7.11, "polarisation_of_plasmon_and_onset": "none, as they are those of the mean ε", "lowest_plasmon_eV": 11.0, "interband_onset_eV": null, "reflectance_percent": {"450 nm": 59, "550 nm": 55, "633 nm": 58, "650 nm": 60}, "permittivity_at_633_nm": {"ε1": -2.2, "ε2": 24}, "interband_ε2": {"0.5 eV": 28, "0.75 eV": 24, "1 eV": 32, "1.25 eV": 35, "1.5 eV": 34, "2 eV": 23, "3 eV": 22, "5 eV": 19}, "plasmonic_quality_−ε1/ε2_at_633_nm": 0.09, "colour_CIELAB": {"L*": 80, "a*": 2, "b*": -2, "C*": 3}, "sunlight_absorbed_by_an_opaque_piece_percent": 34, "daylight_through_a_10_nm_film_percent": 17, "width_of_hyperbolic_range_eV": 0.0, "absorption_of_a_small_sphere_in_water_um2_per_um3": {"400 to 700 nm": 10, "700 to 1350 nm": 3.9}, "mean_interband_ε2_from_800_to_2500_nm": 30}, "ground_state": {"method": "r²SCAN", "program": "dft", "energy_above_hull_meV_per_atom": 11, "magnetic_order": "none"}, "notes_on_the_results": {"notes": ["The free electrons' plasma energy is 7.35 eV (7.5 along a, 7.1 along b and 7.4 along c). The mean ε₁ first rises through zero at 2.06 eV, but with an ε₂ of 24 that is too damped to count as a plasmon. The lowest zero that is sharp, or has little loss, is the plasmon at 11.00 eV.", "Up to 8 eV, the mean ε₂ of the transitions between bands has a local peak of 35 at 1.2 eV. It is already over 1 at 0.3 eV, the lowest energy that is looked at, so no onset is given. A clear window, in which it stays under 1 just above the plasmon, is looked for only where the plasmon lies under 5 eV.", "The absorption of a small sphere of it in water has no strong, clear peak between 0.5 and 5 eV, but rises to 26 μm² per μm³ by 5 eV. The sphere's plasmon needs ε₁ near −3.5 and a small ε₂.", "From 3.35 eV to 3.96 eV, ε₁ is negative for one polarisation and positive for another, and that is the widest of several such stretches. But to count as hyperbolic it has to be larger in size than ε₂ in both, and no such range is 0.05 eV wide. Within that stretch it comes nearest at 3.79 eV, where ε is 1.1 + 19i along a, 0.55 + 21i along b and −1.2 + 20i along c.", "The remaining notes are on the crystal's structure and ground state.", "Another structure of this formula, one from Alexandria in space group Imma, lies 9 meV per atom below the crystal."]}, "run_times": {"this_property": ["r²SCAN single point with independent-particle optics (8 atoms, 448 k-points, 224-point k-mesh for the optics, 136 bands, k·p interpolation between the k-points): 2.7 min on 4 vCPUs (Intel Xeon)."]}}